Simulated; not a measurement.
{"formula": "CrGa2", "space_group": "P4/mmm", "property": "magnetic ordering temperature, exchange couplings and magnons", "method": {"name": "r²SCAN linear response, with a classical Monte Carlo", "program": "The DFT code and UppASD 6.0.2"}, "notes": ["The spins are turned slightly, with all the electrons free to relax, and the energy is mapped on E = −Σ J e·e over pairs of unit vectors, so a positive J favours parallel spins.", "The model leaves out anisotropy, which can hold a collinear order against a small gain.", "The Curie–Weiss temperature is much rougher than an ordering temperature, and can have the wrong sign where couplings compete.", "A coupling's neighbours are the number of such pairs that an atom of its first site has, on average.", "The remaining notes are on the crystal's structure and ground state.", "r²SCAN puts the magnetic metals Cr, Fe and Co too low in energy beside many of their compounds, so one that has been made can seem unstable, most of all where that element is among its competing phases.", "r²SCAN can give a metal moments that are too large, or that the real one lacks, and can choose the wrong order.", "r²SCAN's large moments on Cr made several metals' volumes over 5% too large in our tests."], "caution": "Some of these results are doubtful; see the notes after them.", "values": {"neel_temperature_K": null, "mean_field_temperature_K": null, "curie_weiss_temperature_K": 657, "model_keeps_the_order": false, "magnon_bandwidth_meV": null, "mean_spins_with_what_they_induce_μB": {"Cr": 2.25}, "chief_couplings": [{"pair": "Cr–Cr", "distance_Å": 2.68, "neighbours": 2, "spins": "opposed", "J_meV": 151.7}, {"pair": "Cr–Cr", "distance_Å": 4.38, "neighbours": 4, "spins": "parallel", "J_meV": 47.9}, {"pair": "Cr–Cr", "distance_Å": 5.13, "neighbours": 8, "spins": "opposed", "J_meV": -25.1}, {"pair": "Cr–Cr", "distance_Å": 5.36, "neighbours": 2, "spins": "parallel", "J_meV": 67.1}, {"pair": "Cr–Cr", "distance_Å": 6.19, "neighbours": 4, "spins": "parallel", "J_meV": -16.8}, {"pair": "Cr–Cr", "distance_Å": 6.92, "neighbours": 8, "spins": "parallel", "J_meV": -10.5}, {"pair": "Cr–Cr", "distance_Å": 10.73, "neighbours": 2, "spins": "parallel", "J_meV": -13.2}]}, "structure": {"cell": {"a": 4.379, "c": 2.682}, "sites": [["Cr", "1a", 0, 0, 0], ["Ga", "2e", 0, 0.5, 0.5]], "relaxed_in": "r²SCAN", "starting_structure": "a calculated one from the Open Quantum Materials Database"}, "ground_state": {"method": "r²SCAN", "program": "dft", "energy_above_hull_meV_per_atom": 37, "magnetic_order": "antiferromagnetic"}, "notes_on_the_results": {"notes": ["With all its spins parallel, the crystal lies 187 meV per spin above this order in r²SCAN, which is far more than in the model. So its spins don't follow the model, and none of these values can be relied on.", "In this calculation it is a metal.", "All of one atom's couplings add up to: Cr +137 meV. In such a sum each counts as positive where it favours this order. The model fades them out between 12 and 24 Å, and each sum is of the faded ones, though the chief couplings are given whole. Couplings that aren't listed change these sums markedly. In the model, parallel spins lie 16 meV per spin below this order, with the structure held.", "Cooled in UppASD, the model ends in a spiral or canted state, 210 meV per spin below this order. That gain is 75.8% of the cooled state's energy. In that state the Cr–Cr pairs at 2.68 Å that are opposed in this order have a mean cosine of +1.00, and the Cr–Cr pairs at 4.38 Å that are parallel in this order have a mean cosine of −0.50.", "In a classical Monte Carlo (UppASD) the cooled state orders at 1400 K, against 2180 K in mean field. Since that state isn't the collinear order that was calculated, neither of its temperatures is given as a value. Couplings from small turns may not hold so far from the calculated order, so they suggest only that turning some spins would lower it.", "The response is on a k-mesh of 864 points, with a smearing of 0.1 eV.", "A metal's distant couplings converge slowly. In our test on 142 metals of up to 16 atoms, by the force theorem, a k-mesh 1.5 times as fine, with the couplings faded out by 36 Å, changed the mean-field temperature by a median 1%. It changed those stiffnesses and magnon speeds that we would give as values by a median 3%, and one in ten by over 14%, and it reversed the order's stability against small turns in 9 of the metals."]}, "run_times": {"this_property": ["r²SCAN single point (6 atoms, 150 k-points, spin-polarised, light settings): 6 s on 4 vCPUs (AMD EPYC).", "r²SCAN single point with exchange couplings (6 atoms, 864 k-points, spin-polarised): 6.1 min on 4 vCPUs (Intel Xeon).", "UppASD, classical Heisenberg Monte Carlo temperature scan with the model's ground state (2 spins and 1,136 couplings per cell, supercells of some thousands of spins): 5.4 min on 4 vCPUs (AMD EPYC).", "Together these used 46 vCPU-minutes."]}}